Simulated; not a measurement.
{"material": "amorphous Sc₀.₇Zn₀.₃O₁.₃₅ on monolayer WS₂", "family": "amorphous insulators on monolayer channels", "design": {"channel": "WS2", "host": "Sc", "guest": "Zn", "share": 0.3, "nitrogen": 0}, "what": "one periodic stack of amorphous Sc₀.₇Zn₀.₃O₁.₃₅ and monolayer WS₂, with two interfaces", "formula": "Sc38W12Zn16H8O77S24", "method": "A stack is periodic, with one perfect trigonal prismatic sheet of 12 formula units between the two faces of a film of the insulator. The film was melted and quenched alone by the learned potential PET-MAD, with every mass set to 25 u, and four hydrogens on each face, which extra anions balance (two H₂O in an oxide). Restraints kept it within 21 Å, the anions apart, and each hydrogen on an anion near its face. That potential, with D3's dispersion, laid the sheet on the film and set the stack's height. Then r²SCAN+rVV10 relaxed its atoms for up to about eight steps at Γ, and r²SCAN at one other k-point lined up the sheet and the film's middle by the potentials at their atoms. The insulator's edges are medians over 6 cells of the glass alone, which PET-MAD quenched and r²SCAN relaxed. They are from PBE0 with 1/ε∞ of exact exchange, in one snapshot of PET-MAD's zero-point and 300 K vibrations. The sheet is cut from the 2H crystal, as r²SCAN+rVV10 relaxes that. Its edges are the free sheet's in HSE06, each moved as spin–orbit coupling moves r²SCAN's. The code is our DFT code, but for the crystal, the spin–orbit shifts and the glass's ε∞, which are VASP's.", "check_against_measurements": {"summary": "This method failed its check, against 20 barriers for holes by photoemission on MoS₂ and WS₂ of one or more layers. A change of insulator was 1.31 eV off (root mean square), where 0.5 was allowed and predicting no change gives 1.28. The values were 1.0 eV off, and the worst, one each of TiO₂ and ZnO, 2.5 eV. Three changes of channel on silica were 0.95 eV off, against 0.57. Six conduction edges by internal photoemission were from 0.4 eV too low to 1.4 eV too high. These figures are from before hydrogen was tethered to the anions in the melt. The channel's gap, which the barrier for electrons subtracts, is unchecked, as are the density, the permittivity and the bonds.", "properties": {}}, "caveats": ["The barriers rest on the dipoles of the film's faces, which the potential and the assumed amount of hydrogen set, and the standard errors leave that out. The potential feels no long-range field, and nothing keeps a film unpolarised. So a stack's barriers are for the film's middle, between faces whose own can differ by 2 eV. An insulator that is grown on a sheet may meet it quite differently, and its screening of the sheet's gap isn't included.", "A stack has a gap if r²SCAN gives it over 0.3 eV at its one k-point. The others are averaged in, and the mean is unsound if they are the majority.", "By our own rule, a cell is partly crystallised if its cations' strongest Bragg peak is over half a perfect crystal's. Glassy ones have 0.15 to 0.4 of it, and some lie between.", "The hybrid's gaps of these glasses can miss those of real films by about 2 eV either way. Silica's is 9.9 eV against a measured 8.9 (Afanas'ev and Stesmans, 2000).", "The quick quench leaves defects in some films, such as molecules of water, or silicon with under four anions."], "this_stack": {"electron_barrier_ev": 1.725, "hole_barrier_ev": 1.407, "r2scan_gap_at_one_k_point_ev": 2.392}, "mean_of_all_stacks": {"electron_barrier_ev": 2.009, "hole_barrier_ev": 1.124, "percent_with_a_gap": 100.0}, "partly_crystallised": false, "strongest_bragg_peak_of_the_cations": 0.289, "closest_pair_across_without_hydrogen": {"atoms": "S–Zn", "angstrom": 2.97}, "hydrogens_on_no_anion": 0, "quench_ps": 14.4, "structure_from_learned_potential": {"lattice_angstrom": [[10.97, 0.0, 0.0], [-5.485, 9.5, 0.0], [0.0, 0.0, 24.102]], "sites_fractional": [["W", 0.1466, 0.6596, 0.0531], ["S", 0.8149, 0.3276, 0.989], ["S", 0.8125, 0.3262, 0.119], ["W", 0.3107, 0.9905, 0.0525], ["S", 0.9796, 0.6599, 0.9884], ["S", 0.9807, 0.6599, 0.1184], ["W", 0.1455, 0.1578, 0.0547], ["S", 0.8126, 0.8262, 0.9893], ["S", 0.8125, 0.8259, 0.1191], ["W", 0.3133, 0.4944, 0.0544], ["S", 0.9789, 0.1585, 0.9905], ["S", 0.9792, 0.1596, 0.1192], ["W", 0.4798, 0.8262, 0.0533], ["S", 0.1467, 0.492, 0.989], ["S", 0.1467, 0.4943, 0.1189], ["W", 0.4804, 0.3281, 0.0534], ["S", 0.1437, 0.9919, 0.9892], ["S", 0.1473, 0.992, 0.1188], ["W", 0.6462, 0.6593, 0.0541], ["S", 0.3106, 0.3262, 0.9906], ["S", 0.3136, 0.3267, 0.1187], ["W", 0.8119, 0.992, 0.0543], ["S", 0.48, 0.6591, 0.9891], ["S", 0.4803, 0.6607, 0.1189], ["W", 0.6485, 0.1602, 0.0531], ["S", 0.3135, 0.8257, 0.9874], ["S", 0.313, 0.8268, 0.1177], ["W", 0.8135, 0.4931, 0.0539], ["S", 0.481, 0.1605, 0.9891], ["S", 0.478, 0.1585, 0.1153], ["W", 0.9793, 0.8257, 0.0541], ["S", 0.6472, 0.4936, 0.989], ["S", 0.6461, 0.4924, 0.1189], ["W", 0.9798, 0.327, 0.0544], ["S", 0.6474, 0.9933, 0.9886], ["S", 0.6449, 0.9935, 0.1185], ["O", 0.7256, 0.8423, 0.7007], ["Sc", 0.216, 0.606, 0.7828], ["O", 0.8262, 0.3652, 0.7691], ["Zn", 0.9282, 0.164, 0.3005], ["Sc", 0.33, 0.3875, 0.3272], ["O", 0.9031, 0.1773, 0.6989], ["Zn", 0.672, 0.2254, 0.6101], ["Zn", 0.4239, 0.7947, 0.3591], ["O", 0.0481, 0.7984, 0.5113], ["Zn", 0.3622, 0.0368, 0.3397], ["O", 0.8578, 0.4021, 0.6344], ["O", 0.2781, 0.2885, 0.4147], ["Zn", 0.2814, 0.364, 0.6323], ["O", 0.733, 0.671, 0.8071], ["Sc", 0.6109, 0.6987, 0.5387], ["Sc", 0.5586, 0.3398, 0.2864], ["Sc", 0.1431, 0.4887, 0.3714], ["O", 0.2898, 0.1517, 0.8913], ["Sc", 0.1791, 0.8716, 0.4396], ["O", 0.112, 0.4004, 0.6351], ["O", 0.9406, 0.2361, 0.5499], ["O", 0.4513, 0.5192, 0.7512], ["O", 0.5925, 0.0132, 0.7696], ["O", 0.7701, 0.0289, 0.2488], ["Sc", 0.5665, 0.6345, 0.6868], ["Sc", 0.4188, 0.2612, 0.5679], ["Sc", 0.2231, 0.0659, 0.6613], ["Zn", 0.9661, 0.3065, 0.4701], ["O", 0.1966, 0.693, 0.4136], ["O", 0.8039, 0.1242, 0.4463], ["Sc", 0.1376, 0.1029, 0.3763], ["O", 0.7586, 0.4994, 0.2978], ["Zn", 0.7605, 0.0141, 0.7447], ["O", 0.3716, 0.057, 0.428], ["O", 0.6395, 0.1516, 0.5311], ["O", 0.1559, 0.2059, 0.6842], ["O", 0.483, 0.3113, 0.4901], ["O", 0.5034, 0.8034, 0.4302], ["O", 0.252, 0.8835, 0.6543], ["O", 0.9191, 0.0099, 0.3524], ["Sc", 0.3228, 0.6836, 0.4812], ["Sc", 0.4664, 0.8808, 0.8319], ["O", 0.0757, 0.0028, 0.4519], ["O", 0.5685, 0.3378, 0.7966], ["O", 0.6313, 0.3724, 0.5832], ["O", 0.7313, 0.61, 0.506], ["Sc", 0.6968, 0.4132, 0.5014], ["Sc", 0.7394, 0.2257, 0.386], ["O", 0.3231, 0.1951, 0.326], ["Sc", 0.9556, 0.3619, 0.8395], ["O", 0.7651, 0.8781, 0.4932], ["Sc", 0.7202, 0.9244, 0.4101], ["O", 0.5564, 0.8456, 0.5607], ["O", 0.0778, 0.57, 0.8469], ["O", 0.3564, 0.0928, 0.7342], ["O", 0.6279, 0.8428, 0.8537], ["O", 0.6508, 0.0107, 0.3556], ["O", 0.2393, 0.2761, 0.5539], ["Sc", 0.0724, 0.1967, 0.7594], ["Zn", 0.135, 0.0672, 0.5269], ["O", 0.3975, 0.27, 0.6521], ["O", 0.1322, 0.5976, 0.7025], ["O", 0.6646, 0.5083, 0.6977], ["O", 0.7179, 0.7343, 0.3954], ["O", 0.5789, 0.063, 0.6548], ["O", 0.163, 0.4632, 0.4645], ["O", 0.8122, 0.9988, 0.6062], ["O", 0.0885, 0.387, 0.7711], ["O", 0.6929, 0.3813, 0.4186], ["O", 0.0788, 0.2764, 0.8699], ["Sc", 0.2778, 0.6228, 0.6421], ["Sc", 0.536, 0.6283, 0.8251], ["O", 0.4576, 0.4687, 0.8807], ["Zn", 0.902, 0.4507, 0.2983], ["O", 0.1152, 0.2967, 0.3298], ["Sc", 0.4267, 0.3163, 0.7383], ["O", 0.056, 0.0167, 0.6025], ["Sc", 0.0052, 0.4419, 0.5737], ["Sc", 0.4202, 0.9534, 0.7109], ["Sc", 0.8815, 0.7865, 0.469], ["O", 0.0793, 0.9008, 0.8343], ["Sc", 0.9599, 0.3824, 0.7048], ["O", 0.5305, 0.4527, 0.3596], ["Sc", 0.751, 0.045, 0.5288], ["O", 0.9401, 0.3939, 0.3968], ["O", 0.9625, 0.712, 0.63], ["O", 0.0301, 0.916, 0.708], ["O", 0.3872, 0.8912, 0.3024], ["Sc", 0.914, 0.8481, 0.7826], ["O", 0.2829, 0.8253, 0.7786], ["Sc", 0.7457, 0.5672, 0.3734], ["Zn", 0.162, 0.7641, 0.3219], ["O", 0.1908, 0.6385, 0.571], ["Zn", 0.9895, 0.5657, 0.4431], ["Zn", 0.0704, 0.73, 0.8361], ["Sc", 0.6132, 0.0654, 0.2827], ["Zn", 0.5128, 0.6168, 0.4116], ["Sc", 0.0775, 0.7511, 0.6993], ["O", 0.9026, 0.4567, 0.5083], ["O", 0.2559, 0.2246, 0.7915], ["Zn", 0.2701, 0.3099, 0.867], ["O", 0.4373, 0.4194, 0.2517], ["Sc", 0.6358, 0.1986, 0.8132], ["O", 0.7726, 0.2362, 0.8693], ["O", 0.0947, 0.5767, 0.3049], ["Sc", 0.2812, 0.05, 0.8181], ["Zn", 0.2837, 0.3807, 0.4841], ["Sc", 0.1847, 0.827, 0.5692], ["O", 0.9075, 0.0256, 0.793], ["O", 0.9373, 0.6901, 0.4097], ["O", 0.7016, 0.6876, 0.6132], ["O", 0.1534, 0.9165, 0.3546], ["O", 0.3117, 0.8546, 0.503], ["O", 0.5634, 0.195, 0.234], ["O", 0.4439, 0.775, 0.6858], ["O", 0.8111, 0.2509, 0.3041], ["Zn", 0.4561, 0.0487, 0.5008], ["Sc", 0.0002, 0.1743, 0.6233], ["Sc", 0.7669, 0.5394, 0.6261], ["Sc", 0.7504, 0.5108, 0.7707], ["O", 0.4507, 0.0477, 0.8519], ["O", 0.5622, 0.1975, 0.3413], ["O", 0.3032, 0.0541, 0.5647], ["Sc", 0.8842, 0.8613, 0.6411], ["O", 0.4432, 0.5776, 0.4903], ["O", 0.9504, 0.6712, 0.7641], ["Sc", 0.6147, 0.9076, 0.6379], ["O", 0.4175, 0.5579, 0.6259], ["O", 0.3572, 0.5779, 0.3569], ["O", 0.3764, 0.6671, 0.8312], ["Sc", 0.4618, 0.2699, 0.4094], ["H", 0.538, 0.1821, 0.1951], ["H", 0.7855, 0.0085, 0.2115], ["H", 0.3936, 0.3947, 0.2156], ["H", 0.8878, 0.924, 0.3317], ["H", 0.5146, 0.4246, 0.8833], ["H", 0.0277, 0.2, 0.8957], ["H", 0.7269, 0.9123, 0.8534], ["H", 0.3704, 0.1675, 0.9127]]}, "structure_after_r2scan": {"lattice_angstrom": [[10.97, 0.0, 0.0], [-5.485, 9.5, 0.0], [0.0, 0.0, 24.102]], "sites_fractional": [["W", 0.1089, 0.6411, 0.0559], ["S", 0.7762, 0.3091, 0.9915], ["S", 0.7771, 0.3081, 0.122], ["W", 0.2732, 0.9726, 0.055], ["S", 0.9414, 0.6409, 0.9911], ["S", 0.9432, 0.6417, 0.1216], ["W", 0.1086, 0.1404, 0.0558], ["S", 0.7751, 0.8075, 0.9911], ["S", 0.7752, 0.8078, 0.1216], ["W", 0.2754, 0.4757, 0.0562], ["S", 0.9409, 0.1402, 0.9913], ["S", 0.9428, 0.1412, 0.1211], ["W", 0.4421, 0.8083, 0.0558], ["S", 0.1086, 0.4746, 0.9907], ["S", 0.1088, 0.4752, 0.1215], ["W", 0.4429, 0.3096, 0.0558], ["S", 0.1066, 0.9731, 0.9903], ["S", 0.109, 0.9744, 0.1212], ["W", 0.6087, 0.641, 0.0564], ["S", 0.2752, 0.3094, 0.9916], ["S", 0.2752, 0.3082, 0.121], ["W", 0.7748, 0.9739, 0.0564], ["S", 0.4426, 0.6415, 0.9908], ["S", 0.4421, 0.6421, 0.1213], ["W", 0.611, 0.1417, 0.0564], ["S", 0.2751, 0.8069, 0.99], ["S", 0.2752, 0.808, 0.1208], ["W", 0.7759, 0.4743, 0.057], ["S", 0.4449, 0.1417, 0.992], ["S", 0.4391, 0.1395, 0.1189], ["W", 0.9419, 0.808, 0.0564], ["S", 0.6109, 0.4754, 0.9913], ["S", 0.6088, 0.4744, 0.1217], ["W", 0.9426, 0.3084, 0.0562], ["S", 0.6095, 0.9753, 0.9908], ["S", 0.6081, 0.974, 0.1215], ["O", 0.7367, 0.847, 0.7005], ["Sc", 0.2224, 0.6071, 0.7835], ["O", 0.8315, 0.3673, 0.7702], ["Zn", 0.936, 0.1653, 0.3017], ["Sc", 0.3373, 0.3919, 0.3267], ["O", 0.9127, 0.1816, 0.6988], ["Zn", 0.6833, 0.233, 0.6102], ["Zn", 0.4177, 0.7887, 0.3529], ["O", 0.0601, 0.7844, 0.5043], ["Zn", 0.3741, 0.0363, 0.3337], ["O", 0.8669, 0.408, 0.6355], ["O", 0.2903, 0.2935, 0.4146], ["Zn", 0.2925, 0.3685, 0.6323], ["O", 0.7365, 0.6729, 0.8066], ["Sc", 0.6325, 0.7084, 0.5351], ["Sc", 0.5624, 0.3404, 0.2846], ["Sc", 0.1464, 0.4919, 0.3697], ["O", 0.2832, 0.1434, 0.8934], ["Sc", 0.2098, 0.8898, 0.4416], ["O", 0.1211, 0.4047, 0.6365], ["O", 0.9564, 0.2435, 0.5499], ["O", 0.4568, 0.5249, 0.7514], ["O", 0.5998, 0.0185, 0.7696], ["O", 0.7941, 0.0478, 0.244], ["Sc", 0.575, 0.6399, 0.6868], ["Sc", 0.4308, 0.2672, 0.5668], ["Sc", 0.2327, 0.0703, 0.662], ["Zn", 0.9775, 0.3175, 0.4704], ["O", 0.2125, 0.7061, 0.4114], ["O", 0.8156, 0.1325, 0.4467], ["Sc", 0.1517, 0.1106, 0.3773], ["O", 0.7625, 0.5029, 0.2946], ["Zn", 0.7674, 0.0187, 0.7439], ["O", 0.3969, 0.0673, 0.4296], ["O", 0.6545, 0.1574, 0.533], ["O", 0.167, 0.2117, 0.6842], ["O", 0.4961, 0.3233, 0.4895], ["O", 0.5147, 0.8102, 0.4232], ["O", 0.2612, 0.8911, 0.6535], ["O", 0.9353, 0.0128, 0.3534], ["Sc", 0.3426, 0.6922, 0.4766], ["Sc", 0.4727, 0.8849, 0.8312], ["O", 0.0941, 0.0071, 0.4531], ["O", 0.5729, 0.3424, 0.7983], ["O", 0.643, 0.3816, 0.5822], ["O", 0.752, 0.6225, 0.5016], ["Sc", 0.7095, 0.4232, 0.5002], ["Sc", 0.7566, 0.2378, 0.3838], ["O", 0.3385, 0.2016, 0.3258], ["Sc", 0.9611, 0.365, 0.8402], ["O", 0.7849, 0.8874, 0.4905], ["Sc", 0.7318, 0.9338, 0.4082], ["O", 0.5754, 0.8538, 0.5577], ["O", 0.0816, 0.5736, 0.846], ["O", 0.3651, 0.0974, 0.7346], ["O", 0.6344, 0.8468, 0.853], ["O", 0.6861, 0.034, 0.3531], ["O", 0.2535, 0.2857, 0.553], ["Sc", 0.0789, 0.1989, 0.7588], ["Zn", 0.1504, 0.0823, 0.5268], ["O", 0.4076, 0.2725, 0.6514], ["O", 0.1397, 0.6012, 0.7038], ["O", 0.6703, 0.5112, 0.6982], ["O", 0.7348, 0.7432, 0.3929], ["O", 0.5898, 0.0682, 0.6542], ["O", 0.1784, 0.4756, 0.4639], ["O", 0.8256, 0.0038, 0.6061], ["O", 0.0943, 0.3884, 0.7723], ["O", 0.7027, 0.3882, 0.4174], ["O", 0.0817, 0.2789, 0.8733], ["Sc", 0.2852, 0.6248, 0.6434], ["Sc", 0.5402, 0.6305, 0.8261], ["O", 0.4623, 0.4603, 0.8776], ["Zn", 0.9084, 0.4583, 0.2893], ["O", 0.1233, 0.3002, 0.3315], ["Sc", 0.4327, 0.3207, 0.7383], ["O", 0.07, 0.0214, 0.6016], ["Sc", 0.0152, 0.4473, 0.575], ["Sc", 0.4307, 0.9585, 0.71], ["Sc", 0.8994, 0.7969, 0.4625], ["O", 0.0831, 0.9041, 0.8319], ["Sc", 0.9671, 0.3865, 0.7059], ["O", 0.5384, 0.4604, 0.3589], ["Sc", 0.7675, 0.0529, 0.5278], ["O", 0.9526, 0.4063, 0.3999], ["O", 0.9734, 0.7182, 0.6292], ["O", 0.039, 0.9225, 0.7077], ["O", 0.4305, 0.9142, 0.2978], ["Sc", 0.9155, 0.8504, 0.7812], ["O", 0.2888, 0.8282, 0.7778], ["Sc", 0.7518, 0.5684, 0.3708], ["Zn", 0.1038, 0.7415, 0.3391], ["O", 0.1956, 0.6433, 0.5744], ["Zn", 0.0084, 0.5853, 0.449], ["Zn", 0.0782, 0.7351, 0.8328], ["Sc", 0.6315, 0.0755, 0.2803], ["Zn", 0.527, 0.6249, 0.4068], ["Sc", 0.0877, 0.7569, 0.6993], ["O", 0.9121, 0.4612, 0.5096], ["O", 0.2618, 0.2272, 0.792], ["Zn", 0.2698, 0.3055, 0.8685], ["O", 0.4404, 0.4212, 0.2506], ["Sc", 0.6412, 0.2026, 0.8142], ["O", 0.7782, 0.2396, 0.8703], ["O", 0.0963, 0.5861, 0.3056], ["Sc", 0.2855, 0.0515, 0.8176], ["Zn", 0.2997, 0.3923, 0.483], ["Sc", 0.1907, 0.8281, 0.5686], ["O", 0.913, 0.0299, 0.7936], ["O", 0.9521, 0.6929, 0.4007], ["O", 0.7121, 0.6926, 0.6121], ["O", 0.1742, 0.9314, 0.3566], ["O", 0.3284, 0.8568, 0.5045], ["O", 0.5762, 0.2029, 0.2313], ["O", 0.4551, 0.782, 0.6846], ["O", 0.8301, 0.2653, 0.3014], ["Zn", 0.4714, 0.0531, 0.504], ["Sc", 0.0113, 0.1799, 0.6233], ["Sc", 0.7761, 0.5448, 0.6272], ["Sc", 0.7561, 0.5136, 0.7714], ["O", 0.4554, 0.0505, 0.8521], ["O", 0.5753, 0.205, 0.3397], ["O", 0.3145, 0.0584, 0.5599], ["Sc", 0.8951, 0.8669, 0.6404], ["O", 0.4626, 0.589, 0.487], ["O", 0.9547, 0.6746, 0.7623], ["Sc", 0.6252, 0.9125, 0.6357], ["O", 0.4263, 0.5617, 0.6268], ["O", 0.3616, 0.5811, 0.3551], ["O", 0.382, 0.6714, 0.8326], ["Sc", 0.4759, 0.2748, 0.4085], ["H", 0.5277, 0.1734, 0.1962], ["H", 0.789, 0.965, 0.2281], ["H", 0.3924, 0.3941, 0.2155], ["H", 0.9023, 0.9213, 0.3368], ["H", 0.5133, 0.4128, 0.8662], ["H", 0.0232, 0.1926, 0.8933], ["H", 0.7334, 0.9167, 0.8517], ["H", 0.3711, 0.1657, 0.9108]]}, "definitions": "The barrier for holes is the channel's valence edge less the insulator's, and that for electrons is the insulator's conduction edge less the channel's. By our own rule, the glass's valence edge passes over one filled level for every 20 anions, which in oxides usually puts it 0.2 to 0.7 eV under the highest, and with nitrogen can put it further. Its conduction edge passes over up to as many empty levels that are spread over fewer than ten atoms.", "run_times": ["r²SCAN and HSE06 on the channel in our DFT code, 2 runs (3 to 12 atoms): 22 to 28 s each on 16 vCPUs (AMD EPYC, Intel Xeon).", "melt, quench and vibrations of the glass with PET-MAD, 6 runs (115 atoms): 2,001 to 2,467 s each on 4 vCPUs (AMD EPYC).", "r²SCAN relaxation of the glass in our DFT code, 6 runs (115 atoms): 135 to 514 s each on 16 vCPUs (AMD EPYC, Intel Xeon).", "levels of the glass in our DFT code, once with HSE06 and twice with dielectric-dependent PBE0, 6 runs (115 atoms): 299 to 653 s each on 16 vCPUs (AMD EPYC, Intel Xeon).", "melt and quench of the film with PET-MAD, 16 runs (139 atoms): 829 to 2,137 s each on 4 vCPUs (AMD EPYC, Intel Xeon).", "relaxation of the sheet on the film with PET-MAD and D3, 16 runs (175 atoms): 298 to 746 s each on 4 vCPUs (AMD EPYC, Intel Xeon).", "r²SCAN+rVV10 relaxation of the stack in our DFT code, 16 runs (175 atoms): 51 to 235 s each on 16 vCPUs (AMD EPYC, Intel Xeon)."]}